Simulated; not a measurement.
{"formula": "CaPtCuGa2", "space_group": "P4/nmm", "property": "Bader charges", "method": {"name": "r²SCAN, with Bader's analysis of the density", "program": "our DFT code", "known_error": "In our tests on over 100 crystals, our DFT code's and VASP's mean charges of an element differed by 0.01 e in the median, and by about 0.3 e at most, in perchlorates, where our DFT code's match a calculation with all the electrons."}, "notes": ["Sites are numbered by element in the order of the structure's list, and are given only where an element's atoms differ by 0.05 e or more.", "A Bader charge is not an oxidation state: in a salt it's usually smaller, and in an alloy it also counts how the atoms share the space.", "Our own script averages the atoms' charges, and gives any maximum of the density on a bond between two like atoms of a non-metal or metalloid to those atoms.", "Electrons between the atoms, as in an electride, count as an atom's unless the density has a maximum there.", "The values leave out spin–orbit coupling."], "values": {"mean_charges_e": {"Ca": 1.45, "Pt": -1.51, "Cu": -0.42, "Ga": 0.24}, "charges_of_unlike_sites_e": {"Ga1": 0.51, "Ga2": -0.03}, "mean_basin_volumes_Å3": {"Ca": 13.8, "Pt": 27.6, "Cu": 17.3, "Ga": 16.3}}, "structure": {"origin_choice": 2, "cell": {"a": 4.29, "c": 9.921}, "sites": [["Ca", "2c", 0.25, 0.25, 0.2436], ["Pt", "2c", 0.25, 0.25, 0.637], ["Cu", "2a", 0.75, 0.25, 0], ["Ga", "2b", 0.75, 0.25, 0.5], ["Ga", "2c", 0.25, 0.25, 0.8859]], "relaxed_in": "r²SCAN", "starting_structure": "a calculated one from the Open Quantum Materials Database"}, "ground_state": {"method": "r²SCAN", "program": "our DFT code", "energy_above_hull_meV_per_atom": 18, "magnetic_order": "none"}, "run_times": {"this_property": ["Our DFT code, r²SCAN single point with Bader charges (10 atoms, 486 k-points): 35 s on 4 vCPUs (AMD EPYC)."]}}